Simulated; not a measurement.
{"formula": "AgScF5", "space_group": "Immm", "property": "band gap", "method": {"name": "HSE06, without phonons or spin–orbit coupling", "program": "dft", "known_error": "We have no test on such magnets, and in our tests on 44 magnetic insulators of 3d metals HSE06 missed the measured gap by 0.7 eV on average."}, "notes": ["Whether the gap is direct is judged in the zone of the magnetic cell, which is twice as large as the crystal's primitive cell and folds its bands.", "The remaining notes are on the crystal's structure and ground state.", "r²SCAN can choose the wrong magnetic order, or give one to a crystal that really has none."], "structure": {"cell": {"a": 3.98, "b": 6.66, "c": 8.072}, "sites": [["Ag", "2a", 0, 0, 0], ["Sc", "2c", 0.5, 0.5, 0], ["F", "2d", 0.5, 0, 0.5], ["F", "4h", 0, 0.3018, 0.5], ["F", "4i", 0, 0, 0.2506]], "relaxed_in": "r²SCAN", "starting_structure": "a calculated one from the Alexandria database"}, "values": {"band_gap_eV": 2.87, "gap_type": "indirect", "least_direct_gap_eV": 2.93, "sizes_of_the_largest_moments_within_atomic_spheres_μB": {"Ag": 0.64}}, "ground_state": {"method": "r²SCAN", "program": "dft", "energy_above_hull_meV_per_atom": 66, "band_gap_eV": 1.03, "magnetic_order": "antiferromagnetic"}, "run_times": {"this_property": ["HSE06 single point with band energies (14 atoms, 45 k-points, bands at 7 k-points, spin-polarised): 48 s on 16 vCPUs (AMD EPYC)."]}}